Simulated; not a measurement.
{"formula": "LiNb3O8", "space_group": "Cmcm", "property": "point defect", "of": {"defect": "Ni on Li's site"}, "method": {"name": "HSE06 supercell at one k-point, with the atoms held where r²SCAN left them after a search in PBEsol, and corrected for its size", "program": "VASP 6.6.1, with our DFT code for the band gap and the permittivities, and pydefect 0.10.1 for the correction", "known_error": "Twelve levels of V to Ni in five semiconductors, none an oxide or halide, lay 0.2 eV too near the valence band on average and up to 0.75."}, "notes": ["Charges from +3 to −1 were calculated, in a supercell of 72 atoms whose images lie 9.6 Å apart. There, at one mean-value k-point, away from Γ, VASP relaxed 30 defect structures with PBEsol, and then, with r²SCAN, the best at each charge that the defect held. A relaxation stops, often at its first step in the second functional, once it is predicted to gain under 4 meV more in the first or 8 meV in the second, and that gain is counted. One that runs out of steps may have up to 50 meV left. The size correction (after Kumagai and Oba) uses a static permittivity of 7 to 22 by axis.", "VASP then ran HSE06 on five of the defect's structures and on the perfect cell, with the atoms held. Those are the states that were stable in r²SCAN or might become so, with any other spin that lay lowest in PBEsol but that neither of the two could hold, and the hybrid hasn't tested any other charge. The valence-band top is the perfect cell's highest level, moved by r²SCAN's step from its k-point to the true top, and the gap of 4.1 eV is HSE06's by our DFT code.", "Where Ni has a partly filled d or f shell, its levels are less sure, since its structures and spins come from semilocal functionals, and a hybrid too can misplace such a shell.", "The remaining notes are on the crystal's structure and ground state.", "In a wide-gap oxide of Ti, V, Nb, Ta, Mo or W, the gap in r²SCAN is typically 0 to 15% below the measured edge of absorption, by our tests."], "caution": "Some of these results are doubtful; see the notes after them.", "values": {"host_band_gap_eV": 4.15, "stable_charges": [3, 2, 1, 0], "further_charges_may_be_stable": true, "transition_levels": [{"charges": "+3/+2", "above_valence_band_eV": 0.52, "below_conduction_band_eV": 3.62}, {"charges": "+2/+1", "above_valence_band_eV": 0.54, "below_conduction_band_eV": 3.61}, {"charges": "+1/0", "above_valence_band_eV": 3.63, "below_conduction_band_eV": 0.52}]}, "structure": {"cell": {"a": 3.804, "b": 20.675, "c": 8.832}, "sites": [["Li", "4c", 0, 0.0139, 0.25], ["Nb", "4c", 0, 0.2596, 0.25], ["Nb", "8f", 0, 0.1274, 0.5562], ["O", "4c", 0, 0.788, 0.25], ["O", "4c", 0, 0.9208, 0.25], ["O", "8f", 0, 0.0645, 0.0746], ["O", "8f", 0, 0.2039, 0.0919], ["O", "8f", 0, 0.3469, 0.0909]], "relaxed_in": "r²SCAN", "starting_structure": "a guess, made by putting other elements into another crystal's structure, and relaxing or resizing it with learned potentials"}, "ground_state": {"method": "r²SCAN", "program": "our DFT code", "energy_above_hull_meV_per_atom": 36, "magnetic_order": "none"}, "notes_on_the_results": {"notes": ["As the Fermi level rises through the gap, the defect's charge goes from +3 to +2, then +1, then 0. (+3/+2) lies 0.52 eV above the valence-band top and 3.62 eV below the conduction-band bottom. (+2/+1) lies 0.54 eV above the valence-band top and 3.61 eV below the conduction-band bottom. (+1/0) lies 3.63 eV above the valence-band top and 0.52 eV below the conduction-band bottom. No negative state was found to be stable in the gap.", "Counting from the valence-band top, the study from r²SCAN's energies, in the same gap, has (+3/+2) at 0.67 eV; (+2/+1) at 1.26 eV; (+1/0) at 3.32 eV.", "At a charge of +1, with two unpaired electrons and 88% of the atoms' spin on one Ni, it has 3 O at 1.82 Å, where Li had 3 O at 1.87 to 1.92 Å, and lies 0.3 Å off the site. At a charge of 0, with one unpaired electron and 91% of the atoms' spin on one Ni, it has 3 O at 1.82 to 1.85 Å, where Li had 3 O at 1.87 to 1.92 Å. At a charge of +2, with one unpaired electron and 76% of the atoms' spin on one Ni, it has 4 O at 1.74 to 1.95 Å, where Li had 3 O at 1.87 to 1.92 Å, and lies 0.5 Å off the site, and one O atom has moved 0.8 Å towards the defect's site. At a charge of +3, with two unpaired electrons and 65% of the atoms' spin on one Ni and one O, it has 4 O at 1.75 to 1.93 Å, where Li had 3 O at 1.87 to 1.92 Å, and lies 0.5 Å off the site, and one O atom has moved 0.8 Å towards the defect's site.", "In HSE06 some of the charge is in a band at a charge of −1, so that state is left out.", "At a charge of 0, HSE06 leaves a force of 1.1 eV/Å, net of any in the perfect cell, on an atom, so that state might gain up to some tenths of an eV by relaxing.", "These further numbers aren't settled. A state at a charge of −1 isn't counted, since some of the charge is in a band. If it is counted, then by HSE06's own states, at +3, +2, +1, 0 and −1, (0/−1) lies 0.01 eV below the conduction-band bottom. The energy of so spread an electron depends on the cell. At its one k-point, the perfect crystal's lowest empty level lies 0.06 eV above the conduction-band bottom, and the electron gains up to 0.13 eV by exchange with itself.", "No charge more positive than +3 was calculated, though it may reach one, so a level may be missing. Only the nearest neighbours are listed, so longer bonds may be left out.", "In r²SCAN another spin lay about as low at a charge of +2. The hybrid may not have been run with that spin, so such a charge may be more stable than it seems here.", "The charge +2 is stable by only 0.01 eV, which is within this method's error, so it may not be stable at all. In the study in r²SCAN, the last hole at a charge of +3 is bound hardly more deeply, if at all, than one that traps itself in the perfect crystal, which gains 0.77 eV with its self-interaction avoided. So it may belong or pass to the host, and that charge may not be stable. In such a compound of Nb, HSE06's gap may be too wide as well as too narrow, and the levels' depths err with it.", "The remaining notes are on the crystal's structure and ground state.", "The crystal lies 36 meV per atom above another structure of this formula, a measured one (COD 9015591) in space group P2_1/c."]}, "run_times": {"this_property": ["Our DFT code, r²SCAN single point (24 atoms, 36 k-points): 11 s on 4 vCPUs (AMD EPYC).", "Our DFT code, HSE06 single point with band energies (24 atoms, 36 k-points, bands at 1 k-point): 84 s on 16 vCPUs (AMD EPYC).", "Our DFT code, r²SCAN single point with band energies (24 atoms, 80 k-points, bands at 4 k-points): 22 s on 4 vCPUs (AMD EPYC).", "Our DFT code, r²SCAN DFPT Γ-point phonons, permittivity and Born charges with their ground state (24 atoms, 36 k-points, further k-points of its own for the field's response): 49 s on 16 vCPUs (AMD EPYC).", "pydefect, finite-size charge corrections, 36 runs: 2 to 4 s each on 4 vCPUs, summing to 83 s.", "Its runs, timed or not, include those on the perfect crystal, and the semilocal search for the defect's structures."]}}